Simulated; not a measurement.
{"formula": "Bi2SeS2", "space_group": "R-3m", "property": "electronic permittivity and Born charges", "method": {"name": "HSE06 perturbation theory, with the ions held, on the structure from r²SCAN+rVV10", "program": "dft", "known_error": "In our tests of HSE06 on 19 crystals without moments, the electronic permittivity was typically 2% from the measured one, and at worst 35% too low."}, "notes": ["Those differ slightly, which adds to the error of any difference between the runs, and can by itself fail a check.", "The indices and the reflectance, at normal incidence, hold well below the gap and above the vibrations, and the polarisability is by Clausius and Mossotti's relation. A single permittivity is a mean over directions, and the single index and the reflectance follow from the mean electronic permittivity. The principal indices are listed lowest first, and the birefringence is their spread.", "Tensors have x along a and y in the plane of a and b, and a Born tensor is that of the atom at its site's listed position, with a row for each direction of the field.", "The structure's stability wasn't tested in HSE06.", "The remaining notes are on the crystal's structure and ground state.", "The ground state's two gaps alone don't show whether spin–orbit coupling has inverted the bands.", "Without spin–orbit coupling, the gap in r²SCAN+rVV10 of a compound of Pb, Bi or Po can be far wider than the real one, as it is in PbTe and Bi₂Te₃.", "With spin–orbit coupling a gap in r²SCAN+rVV10 is usually too narrow, unless the bands are inverted, so it needn't be nearer the real one than the gap without."], "caution": "Some of these results are doubtful; see the notes after them.", "structure": {"cell": {"a": 4.065, "c": 28.455}, "sites": [["Bi", "6c", 0, 0, 0.4027], ["Se", "3a", 0, 0, 0], ["S", "6c", 0, 0, 0.2147]], "relaxed_in": "r²SCAN+rVV10", "starting_structure": "a calculated one from the Alexandria database"}, "values": {"electronic_permittivity": 12.4, "refractive_index": 3.52, "principal_refractive_indices": [2.866, 3.809, 3.809], "birefringence": 0.943, "reflectance_below_the_gap": 0.311, "electronic_polarisability_Å3_per_formula_unit": 25.7, "electronic_permittivity_tensor": [[14.5, 0, 0], [0, 14.5, 0], [0, 0, 8.22]], "born_charges_e": [{"site": "Bi", "mean": 5.16, "tensor": [[6.53, 0, 0], [0, 6.53, 0], [0, 0, 2.42]]}, {"site": "Se", "mean": -3.78, "tensor": [[-4.32, 0, 0], [0, -4.32, 0], [0, 0, -2.71]]}, {"site": "S", "mean": -3.26, "tensor": [[-4.37, 0, 0], [0, -4.37, 0], [0, 0, -1.06]]}]}, "ground_state": {"method": "r²SCAN+rVV10", "program": "dft", "energy_above_hull_meV_per_atom": 42, "magnetic_order": "none"}, "notes_on_the_results": {"notes": ["The field's first k-mesh was too coarse, so HSE06's response is from a finer one.", "Where the gap without exact exchange is narrow or closed, as it is here, HSE06's electronic permittivity can be far off. In our test on PbS, as HSE06 relaxed it, it was 24% too low.", "Spin–orbit coupling more than halves the gap in r²SCAN+rVV10, so these values, which leave it out, may be far off."]}, "run_times": {"this_property": ["HSE06 single point (5 atoms, 64 k-points): 9 s on 16 vCPUs (AMD EPYC).", "HSE06 DFPT permittivity and Born charges with their ground state (5 atoms, 64 k-points): 9.4 min on 16 vCPUs (AMD EPYC).", "r²SCAN DFPT permittivity and Born charges with their ground state (5 atoms, 64 k-points): 70 s on 4 vCPUs (AMD EPYC).", "r²SCAN DFPT permittivity and Born charges with their ground state (5 atoms, 200 k-points, 675-point k-mesh for the density and further k-points of its own for the field's response): 2.4 min on 4 vCPUs (Intel Xeon Platinum 8259CL).", "HSE06 DFPT permittivity and Born charges with their ground state (5 atoms, 392 k-points, further k-points of its own for the field's response): 1.8 min on 32 vCPUs (AMD EPYC).", "Together these used 3.7 vCPU-hours."]}}